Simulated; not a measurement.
{"formula": "BeSnP2", "space_group": "I-42d", "property": "point defect", "of": {"defect": "Sb on Sn's site"}, "method": {"name": "r²SCAN supercell at one k-point, searched from several starting structures in PBEsol, corrected for its size, and set against HSE06's band edges", "program": "VASP 6.6.1, with our DFT code for the band edges and the permittivity, and pydefect 0.10.1 for the correction", "known_error": "Twenty donors' levels were 0.15 eV from measured ones on average, but the seven deeper than 0.1 eV were 0.4 off and the worst 1.4; formation energies were 0.5 eV off for Schottky and Frenkel pairs, nearly all in halides, and a like calculation of neutral oxygen vacancies was 0.8 eV off."}, "notes": ["Charges from +1 to −1 were calculated, in a supercell of 48 atoms whose images lie 10.1 Å apart. There, at one mean-value k-point, away from Γ, VASP relaxed ten defect structures with PBEsol, and then, with r²SCAN, the best at each charge that the defect held. A relaxation stops, often at its first step in the second functional, once it is predicted to gain under 4 meV more in the first or 8 meV in the second, and that gain is counted. One that runs out of steps may have up to 50 meV left. The size correction (after Kumagai and Oba) uses a static permittivity of 11.7 to 11.8 by axis.", "Only the nearest neighbours are listed, so longer bonds may be left out.", "The remaining notes are on the crystal's structure and ground state.", "The gap in r²SCAN is typically 20 to 30% too narrow, by our tests."], "caution": "Some of these results are doubtful; see the notes after them.", "structure": {"cell": {"a": 5.408, "c": 10.874}, "sites": [["Be", "4a", 0, 0, 0], ["Sn", "4b", 0, 0, 0.5], ["P", "8d", 0.1986, 0.25, 0.125]], "relaxed_in": "r²SCAN", "starting_structure": "a calculated one from the Materials Project"}, "values": {"host_band_gap_eV": 1.64, "stable_charges": [1, 0, -1], "transition_levels": [{"charges": "+1/0", "above_valence_band_eV": 1.22, "below_conduction_band_eV": 0.42}, {"charges": "0/-1", "above_valence_band_eV": 1.49, "below_conduction_band_eV": 0.15}], "formation_energy_with_fermi_level_at_valence_band_top_eV": {"+1": 0.34, "0": 1.56, "-1": 3.05}, "formation_energy_with_fermi_level_in_mid_gap_eV": 1.17, "growth_for_these_energies": {"favours_the_defect": "most", "chemical_potentials_from_elements_at_0_K_eV": {"Sb": -0.04, "Sn": 0.0}, "in_equilibrium_with": ["elemental Sn", "solid SnSb (structure by analogy)"]}, "unpaired_electrons": {"+1": 0, "0": 1, "-1": 0}}, "ground_state": {"method": "r²SCAN", "program": "our DFT code", "energy_above_hull_meV_per_atom": 5, "magnetic_order": "none"}, "notes_on_the_results": {"notes": ["Aligned by the mean electrostatic potential, HSE06's valence-band top lies 0.28 eV below r²SCAN's, and its conduction-band bottom 0.14 eV above r²SCAN's, whose gap is 1.21 eV with the supercell's settings. These values leave out spin–orbit coupling, which narrows the ground state's gap by 0.03 eV. Unless it is said below, a deep level stays put while those edges move, so its depth changes by that edge's shift.", "At a charge of 0 and −1 the electron has a wide orbital made of the band's own states, so that electron's energy is counted from the conduction-band bottom, and moves with it from r²SCAN to HSE06.", "At a charge of +1, it has 4 P at 2.51 Å, where Sn had 4 P at 2.52 Å. At a charge of 0, with one unpaired electron and 62% of the atoms' spin on four P and one Sb, it has 4 P at 2.58 Å, where Sn had 4 P at 2.52 Å. At a charge of −1, it has 4 P at 2.60 Å, where Sn had 4 P at 2.52 Å.", "These energies put the crystal 5 meV per atom above its competing phases of other formulas, which is within the functional's error, so it is taken as level with them, which narrows the chemical potentials' range or fixes them.", "The following capture's numbers are only for information, and aren't settled, since a carrier has a wide orbital, which so small a cell confines. At a charge of 0 the defect can capture a hole from the valence-band top, which frees 1.22 eV. The atoms then move, by 1.1 amu^½ Å in mass-weighted distance, and give 0.14 eV to phonons, so the emission peaks at 1.08 eV. Of that relaxation, 0.03 eV is the correction for the cell's size, mostly for the ions' polarisation beyond it. The motion and its forces are only those within the cell. By the forces that set off that motion, the phonons' mean energy is 37 meV, and so the Huang–Rhys factor is 3.8. That makes the band 0.17 eV wide at half its height in the cold, and 0.22 eV at 300 K. The two states' parabolas cross 2.1 eV up, which is the classical barrier to capture without light. Any error in HSE06's gap passes into these energies.", "At a charge of −1 the extra electrons spread widely from each of the search's usual starting structures that settled in PBEsol, whose conduction band lies too low. So three distorted starting structures were relaxed again at a k-point where that band lies 0.67 eV higher. None gave a settled structure with those electrons localised in the gap. A DX centre isn't ruled out."]}, "run_times": {"this_property": ["Our DFT code, r²SCAN single point (8 atoms, 75 k-points): 6 s on 4 vCPUs (Intel Xeon Platinum 8488C).", "Our DFT code, HSE06 single point with band energies (8 atoms, 5×5×5 k-mesh, bands at 3 k-points): 62 s on 16 vCPUs (AMD EPYC).", "Our DFT code, r²SCAN single point with band energies (8 atoms, 147 k-points, bands at 4 k-points): 7 s on 4 vCPUs (AMD EPYC).", "Our DFT code, r²SCAN DFPT Γ-point phonons, permittivity and Born charges with their ground state (8 atoms, 147 k-points, 8×8×8 k-mesh for the density and further k-points of its own for the field's response): 29 s on 16 vCPUs (AMD EPYC).", "pydefect, finite-size charge corrections, 13 runs: 2 to 3 s each on 4 vCPUs, summing to 33 s.", "Its runs, timed or not, include those on the perfect crystal, and any on an element, but not those behind its hull of competing phases."]}}